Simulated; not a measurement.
{"formula": "ZrW2O8", "space_group": "P2_13", "property": "relaxed structure and formation energy", "method": {"name": "r²SCAN", "program": "dft", "known_error": "On oxides and halides in our tests, it missed measured formation enthalpies by 0.07 eV per atom and volumes by 1% on average. Its competing phases and elements may have used any of our builds. Put on one zero, their energies agreed within 0.13 meV per atom in nine of ten, but about one magnetic run in fifty ended in another state."}, "notes": ["A learned potential took the relaxation's first steps, and DFT finished it. No distortion of lower symmetry was looked for, except any that an order of spins or orbitals brings, so the crystal may be unstable against one.", "The values with spin–orbit coupling rest on a further run, with no atom moved. All the others leave it out.", "The hull is built from a list of measured and predicted phases of these elements, in the same method. Most of those were relaxed by a learned potential and then loosely by DFT, which in a few left the potential's cell as it was.", "In our tests the cohesive energies of 22 transition metals missed by 0.4 eV per atom on average, and a compound carries its elements' errors in proportion.", "A label such as W1 counts that element's sites, in the structure's order.", "The formation energy is relative to ω-Zr (lower in r²SCAN than its usual form), bcc W and O₂ molecules.", "In a wide-gap oxide of Ti, V, Nb, Ta, Mo or W, the gap in r²SCAN is typically 0 to 15% below the measured edge of absorption, by our tests."], "structure": {"cell": {"a": 9.21}, "sites": [["Zr", "4a", 0.2516, 0.2516, 0.2516], ["W", "4a", 0.5914, 0.5914, 0.5914], ["W", "4a", 0.8497, 0.8497, 0.8497], ["O", "4a", 0.484, 0.484, 0.484], ["O", "4a", 0.7409, 0.7409, 0.7409], ["O", "12b", 0.036, 0.8064, 0.8166], ["O", "12b", 0.0442, 0.3036, 0.188]], "relaxed_in": "r²SCAN", "before_relaxation": {"source": "a measured one from the Crystallography Open Database", "space_group": "P2_13", "cell": {"a": 9.155}, "sites": [["Zr", "4a", 0.2515, 0.2515, 0.2515], ["W", "4a", 0.5913, 0.5913, 0.5913], ["W", "4a", 0.8509, 0.8509, 0.8509], ["O", "4a", 0.4833, 0.4833, 0.4833], ["O", "4a", 0.7414, 0.7414, 0.7414], ["O", "12b", 0.0381, 0.8058, 0.82], ["O", "12b", 0.0427, 0.3026, 0.1883]]}}, "values": {"formation_energy_eV_per_atom": -2.656, "energy_above_hull_meV_per_atom": 47, "cohesive_energy_eV_per_atom": 6.69, "band_gap_eV": 4.16, "gap_is_direct": false, "least_direct_gap_eV": 4.24, "density_g_per_cm3": 4.99, "volume_Å3_per_atom": 17.75, "magnetic_order": "none", "formation_energy_with_spin_orbit_eV_per_atom": -2.646, "band_gap_with_spin_orbit_eV": 4.12, "least_direct_gap_with_spin_orbit_eV": 4.2, "dimensions_of_bonding": 3, "is_polar": false, "nearest_neighbours_Å": {"W–O": 1.71, "Zr–O": 2.05}, "neighbours": {"Zr": "6 O (3 at 2.05 and 3 at 2.11 Å) [ZrO₆ octahedron]", "W1": "5 O (1 at 1.71, 3 at 1.81 and 1 at 2.39 Å)", "W2": "4 O (1 at 1.73 and 3 at 1.79 Å) [WO₄ tetrahedron]", "O1": "1 W at 1.71 Å", "O2": "2 W at 1.73 and 2.39 Å (180° apart)", "O3 and O4": "1 W at 1.79 to 1.81 Å and 1 Zr at 2.05 to 2.11 Å (W–O–Zr 155 to 173°)"}, "shortest_distances_of_other_pairs_Å": {"Zr–W": 3.77}, "lowest_mixture_of_other_formulas": [{"formula": "WO3", "space_group": "Pbcn", "share_of_atoms": 0.727, "formation_energy_eV_per_atom": -2.313, "structure_is_from": "the Materials Project"}, {"formula": "ZrO2", "space_group": "P2_1/c", "share_of_atoms": 0.273, "formation_energy_eV_per_atom": -3.742, "structure_is_from": "the Materials Project"}], "energy_above_that_mixture_meV_per_atom": 47}, "measured": ["Measured at an unlisted temperature: a = 9.155 Å (Acta Crystallographica C 51, 2210, 1995; COD 1000396). The relaxed volume is 1.8% larger. In the measured cell, the relaxed fractional coordinates put every atom within 0.04 Å of its measured place.", "The measured optical gap is 4 eV, at an unstated temperature, taken here to be of the form with space group P2_13 (quoted by Li et al., arXiv:1601.00828, 2016).", "The measured bulk modulus is 104.3 GPa, near 0 K, by resonant ultrasound spectroscopy (quoted by Weck et al., 2017).", "The measured Debye temperature is 333 K, by resonant ultrasound spectroscopy (quoted by Weck et al., 2017).", "The measured heat capacity is 18.82 J/(K·mol of atoms), at 298 K, by calorimetry (quoted by Weck et al., 2017).", "The measured standard entropy is 23.45 J/(K·mol of atoms), from the measured heat capacity (quoted by Weck et al., 2017).", "The measured linear thermal expansion is −9.21 × 10⁻⁶/K, at 302 K, by differentiating measured lattice constants (assessed by Stepanov, arXiv:physics/0207054, 2002).", "The measured Grüneisen parameter is −1.2, at room temperature, from the bulk modulus, on a single crystal (Drymiotis et al., Physical Review Letters, 2004).", "The measured highest Raman-active phonon that isn't an LO mode is 1030 cm⁻¹, at 298 K, by Raman scattering (Weck et al., 2017).", "The measured elastic constants are C₁₁ = 161.8 GPa, C₁₂ = 75.5 GPa and C₄₄ = 29.4 GPa, near 0 K, by resonant ultrasound spectroscopy (quoted by Weck et al., 2017).", "Measured: band gap 4.0 eV (powder).", "Measured: band gap 4.0 eV.", "Measured: density 5210 kg/m³ (cubic).", "Measured: density 5.21 g/cm³ (cubic).", "Measured: optical gap 4.0 eV (at an unstated temperature).", "Measured: volume 17.44 Å³/atom (diffraction)."], "notes_on_the_results": {"notes": ["Through its 6 O, Zr shares corners with 6 W. Through its 5 O, W1 shares corners with 3 Zr and 1 W (W–O–W 180°). Through its 4 O, W2 shares corners with 3 Zr and 1 W (W–O–W 180°).", "Another structure of this formula, one built by analogy with a form of ZrMo₂O₈, in space group C2/m, lies 5 meV per atom below the crystal. That structure has a formation energy of −2.661 eV per atom and 15.8 Å³ per atom, and is listed with 11 atoms in its primitive cell. On its own mesh of k-points, that structure's gap is 3.7 eV in r²SCAN.", "The relaxed crystal is itself among the listed phases, one from the Materials Project, and the Materials Project or the COD lists a sample in its space group.", "No moments survive from a start with parallel spins.", "The band gap is indirect, from R to a point near k = (0.43, 0, 0). The least direct gap lies at a point near k = (0.43, 0, 0). Here k is in the reciprocal axes of the conventional cell."]}, "run_times": {"relaxation_and_ground_state": ["The learned potential PET-MAD, first guess at the structure, which DFT may not use (44 atoms): 13 s on 4 vCPUs (Intel Xeon).", "r²SCAN single point, 3 runs (44 atoms): from 20 s (3×3×3 k-mesh) to 2.1 min (3×3×3 k-mesh, spin-polarised) on 4 vCPUs, summing to 3.4 min.", "r²SCAN relaxation (44 atoms, 3×3×3 k-mesh, 6 steps): 35 s on 4 vCPUs (AMD EPYC 9R45).", "r²SCAN single point with band energies, 3 runs (44 atoms, 3×3×3 k-mesh): from 83 s (bands at 34 k-points) to 2.4 min (bands at 23 k-points) on 4 vCPUs (Intel Xeon 6975P-C), summing to 6.0 min.", "r²SCAN+SOC single point with band energies, 2 runs (44 atoms, 3×3×3 k-mesh, bands at 12 k-points): 4 s each on one H100 GPU.", "Together these used 41 vCPU-minutes and 9 s of an H100."]}}